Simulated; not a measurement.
{"formula": "Sr2RhRuO8", "space_group": "P1", "property": "band gap", "method": {"name": "HSE06, without phonons or spin–orbit coupling", "program": "dft", "known_error": "In our one test on a magnet of a 4d or 5d metal HSE06's gap was about 2 eV wider than the measured one, and in 44 magnetic insulators of 3d metals it missed by 0.7 eV on average."}, "notes": ["Whether the gap is direct is judged in the zone of the magnetic cell, which is twice as large as the crystal's primitive cell and folds its bands.", "An atomic sphere holds only a third to three quarters of a 4d or 5d ion's spin.", "The remaining notes are on the crystal's structure and ground state.", "The ground state leaves out spin–orbit coupling, which is strong on Rh and Ru, and can change or remove the moments, and with them the order and any gap.", "r²SCAN can choose the wrong magnetic order, or give one to a crystal that really has none."], "caution": "Some of these results are doubtful; see the notes after them.", "values": {"band_gap_eV": 1.43, "gap_type": "indirect", "least_direct_gap_eV": 1.49, "sizes_of_the_largest_moments_within_atomic_spheres_μB": {"Rh": 0.87, "Ru": 0.41, "O": 0.38}}, "structure": {"cell": {"a": 5.275, "b": 5.995, "c": 6.172, "alpha": 76.57, "beta": 68.54, "gamma": 75.9}, "sites": [["Sr", "1a", 0, 0, 0], ["Sr", "1a", 0.2584, 0.3503, 0.3197], ["Rh", "1a", 0.6307, 0.1909, 0.656], ["Ru", "1a", 0.6192, 0.6839, 0.6522], ["O", "1a", 0.3992, 0.5248, 0.5922], ["O", "1a", 0.4082, 0.1596, 0.9731], ["O", "1a", 0.4079, 0.9822, 0.6015], ["O", "1a", 0.4633, 0.6384, 0.9607], ["O", "1a", 0.8001, 0.234, 0.3279], ["O", "1a", 0.8384, 0.8858, 0.7083], ["O", "1a", 0.8665, 0.3596, 0.7115], ["O", "1a", 0.8716, 0.6943, 0.3662]], "relaxed_in": "r²SCAN", "starting_structure": "a calculated one from the Alexandria database"}, "ground_state": {"method": "r²SCAN", "program": "dft", "energy_above_hull_meV_per_atom": 117, "band_gap_eV": 0.4, "magnetic_order": "antiferromagnetic"}, "notes_on_the_results": {"notes": ["HSE06 can hold up moments and open a false gap in a compound of a 4d or 5d metal that is really a metal, as many ruthenates and molybdates are.", "The remaining notes are on the crystal's structure and ground state.", "The crystal's relaxation began in space group P-1 with 12 atoms in the primitive cell, and didn't keep that symmetry.", "Against the structure on which the magnetic orders were first compared, the lowest one's relaxation strains the crystal by up to 1.7% and shifts atoms by up to 0.24 Å."]}, "run_times": {"this_property": ["HSE06 single point with band energies (24 atoms, 24 k-points, bands at 9 k-points, spin-polarised): 1.9 min on 16 vCPUs (AMD EPYC)."]}}